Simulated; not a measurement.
{"formula": "C14H12BNO8", "space_group": "P-1", "property": "Bader charges", "method": {"name": "r²SCAN+rVV10, with Bader's analysis of the density", "program": "our DFT code", "known_error": "In our tests on over 100 crystals, our DFT code's and VASP's mean charges of an element differed by 0.01 e in the median, and by about 0.3 e at most, in perchlorates, where our DFT code's match a calculation with all the electrons."}, "notes": ["Sites are numbered by element in the order of the structure's list, and are given only where an element's atoms differ by 0.05 e or more.", "A Bader charge is not an oxidation state: in a salt it's usually smaller, and in an alloy it also counts how the atoms share the space.", "Our own script averages the atoms' charges, and gives any maximum of the density on a bond between two like atoms of a non-metal or metalloid to those atoms.", "The remaining notes are on the crystal's structure and ground state.", "In a crystal of molecules, the gap in r²SCAN+rVV10 was typically 35 to 45% narrower than by G₀W₀ in our tests."], "structure": {"cell": {"a": 6.693, "b": 8.505, "c": 12.314, "alpha": 90.4, "beta": 102.98, "gamma": 97.31}, "sites": [["C", "2i", 0.0064, 0.0334, 0.2631], ["C", "2i", 0.0323, 0.1272, 0.3704], ["C", "2i", 0.0619, 0.2909, 0.5735], ["C", "2i", 0.1095, 0.7053, 0.5146], ["C", "2i", 0.1227, 0.7854, 0.6155], ["C", "2i", 0.2034, 0.1241, 0.4581], ["C", "2i", 0.1978, 0.3151, 0.9441], ["C", "2i", 0.2192, 0.2059, 0.559], ["C", "2i", 0.2624, 0.4399, 0.0225], ["C", "2i", 0.2813, 0.6166, 0.5055], ["C", "2i", 0.2893, 0.1259, 0.0779], ["C", "2i", 0.3403, 0.4002, 0.1327], ["C", "2i", 0.3524, 0.2433, 0.1607], ["C", "2i", 0.4035, 0.1991, 0.6517], ["H", "2i", 0.0738, 0.3535, 0.652], ["H", "2i", 0.1339, 0.3319, 0.8568], ["H", "2i", 0.1564, 0.7424, 0.8529], ["H", "2i", 0.1724, 0.0729, 0.9098], ["H", "2i", 0.2559, 0.7803, 0.6832], ["H", "2i", 0.2952, 0.0007, 0.0909], ["H", "2i", 0.3262, 0.0577, 0.4496], ["H", "2i", 0.3279, 0.8929, 0.3193], ["H", "2i", 0.3845, 0.483, 0.4127], ["H", "2i", 0.3941, 0.4926, 0.1976], ["H", "2i", 0.3901, 0.7304, 0.1285], ["H", "2i", 0.4111, 0.2128, 0.2461], ["B", "2i", 0.2465, 0.6151, 0.9828], ["O", "2i", 0.1198, 0.9287, 0.2557], ["O", "2i", 0.1379, 0.9367, 0.8169], ["O", "2i", 0.1599, 0.631, 0.8736], ["O", "2i", 0.2626, 0.5442, 0.4088], ["O", "2i", 0.3155, 0.7454, 0.0522], ["O", "2i", 0.4254, 0.2663, 0.7428], ["O", "2i", 0.4301, 0.6123, 0.5852], ["O", "2i", 0.4641, 0.886, 0.3761], ["N", "2i", 0.2136, 0.165, 0.9729]], "relaxed_in": "r²SCAN+rVV10", "starting_structure": "a measured one from the Crystallography Open Database"}, "values": {"mean_charges_e": {"C": 0.39, "H": 0.34, "B": 2.31, "O": -1.3, "N": -1.38}, "charges_of_unlike_sites_e": {"C1": 1.73, "C2": -0.01, "C3": -0.01, "C4": 0.0, "C5": -0.01, "C6": -0.02, "C7": 0.49, "C8": -0.01, "C9": -0.55, "C10": 1.66, "C11": 0.49, "C12": -0.03, "C13": 0.02, "C14": 1.69, "H1": 0.12, "H2": 0.14, "H3": 0.64, "H4": 0.56, "H5": 0.11, "H6": 0.17, "H7": 0.13, "H8": 0.68, "H9": 0.66, "H10": 0.11, "H11": 0.64, "H12": 0.1, "O1": -1.27, "O2": -1.27, "O3": -1.45, "O4": -1.23, "O5": -1.45, "O6": -1.25, "O7": -1.25, "O8": -1.26}, "mean_basin_volumes_Å3": {"C": 9.2, "H": 4.0, "B": 1.9, "O": 17.3, "N": 14.0}}, "ground_state": {"method": "r²SCAN+rVV10", "program": "our DFT code", "energy_above_hull_meV_per_atom": 191, "magnetic_order": "none"}, "notes_on_the_results": {"notes": ["The basins leave out 2% of the cell, where the density is under 0.001 electrons per bohr³."]}, "run_times": {"this_property": ["Our DFT code, r²SCAN+rVV10 single point with Bader charges (72 atoms, 72 k-points): 61 s on 16 vCPUs (Intel Xeon)."]}}